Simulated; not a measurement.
{"formula": "Tl4NpO5", "space_group": "I4/m", "property": "magnetic ground state among collinear orders", "method": {"name": "r²SCAN+U (U = 1 eV on Np)", "program": "dft", "known_error": "Our tests don't give its error for the magnetic order of a compound of Np or Pu, and it can choose the wrong order, or give one to a crystal that really has none."}, "notes": ["The moments are spins alone, and a site's is that within a sphere whose radius is about 0.4 of its atom's shortest bond.", "A label such as O2 counts that element's sites, in the structure's order.", "The values with spin–orbit coupling rest on a further run, with no atom moved and the spins started along c. All the others leave it out. A small change in an actinide's spin doesn't show that the coupling matters little.", "The moments on neptunium are the spins alone, without the orbital moment, which opposes the spin and is usually as large or larger. The real moments on neptunium, and their order, may be quite different, or they may vanish.", "With spin–orbit coupling a gap in r²SCAN+U is usually too narrow, so it needn't be nearer the real one than the gap without."], "caution": "Some of these results are doubtful; see the notes after them.", "values": {"magnetic_order": "antiferromagnetic", "kind_of_order_is_decided_in_this_method": true, "net_moment_μB_per_formula_unit": 0.0, "site_moments_μB": {"Np": [1.05, -1.05], "O2": [0.06, -0.06]}, "with_spin_orbit": {"sizes_of_spin_moments_μB": {"Np": 0.96}}, "without_it_on_the_same_k_points": {"sizes_of_spin_moments_μB": {"Np": 1.05}}, "list_of_orders": [{"order": "the ground state's order (spins opposed in all of the Np–Np pairs at 4.38 Å and half at 7.01 Å)", "energy_meV_per_magnetic_atom": -4.5}, {"order": "parallel spins", "energy_meV_per_magnetic_atom": 0}, {"order": "spins opposed in none of the Np–Np pairs at 4.38 Å and half at 7.01 Å", "energy_meV_per_magnetic_atom": 0.3}, {"order": "spins opposed in none of the Np–Np pairs at 4.38 Å and all at 7.01 Å", "energy_meV_per_magnetic_atom": 0.4}]}, "structure": {"cell": {"a": 9.418, "c": 4.381}, "sites": [["Tl", "8h", 0.1977, 0.4102, 0], ["Np", "2a", 0, 0, 0], ["O", "2b", 0, 0, 0.5], ["O", "8h", 0.1446, 0.8405, 0]], "relaxed_in": "r²SCAN+U (U = 1 eV on Np)", "starting_structure": "a calculated one, made by putting other elements into a structure from the Materials Project or the Crystallography Open Database and relaxing it with the learned potential PET-OMat"}, "ground_state": {"method": "r²SCAN+U", "program": "dft", "energy_above_hull_meV_per_atom": 0}, "notes_on_the_results": {"notes": ["By their coarse meshes of k-points, the list's energies can be several meV off.", "Spins are opposed in all of the Np–Np pairs at 4.38 Å. The spins form alternating (101) layers, 4.0 Å apart. The pairs that O bridges at over 140° are Np–O–Np at 4.38 Å (180°), all opposed.", "This is the lowest state found from five collinear starts. The list's distances and energies, per Np, are from rougher runs with fewer k-points, on the structure relaxed from parallel spins. With the full k-points, and relaxed only where that promised a gain, this state lies 4.5 meV per Np below parallel spins. Relaxing this order promised next to no gain, so its structure is the one to which the parallel start relaxed. The list leaves out the state without moments, which lies at +897.", "The electrons with a U may settle in several states, and this is the lowest that a search found in this cell."]}}